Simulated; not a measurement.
{"formula": "InNpCl5", "space_group": "C2/c", "property": "electric field gradients and quadrupole couplings", "method": {"name": "r²SCAN+U (U = 1 eV on Np)", "program": "dft", "known_error": "In our tests on 74 crystals, none a known magnet or with a U, 83 quadrupole couplings lay typically 10% from the measured ones, but small ones can be far off, and in four salts with nearly degenerate d orbitals Fe's Mössbauer splittings were mostly 1.6 to 3 times too large."}, "notes": ["The gradients are for atoms at rest. Vzz is the tensor's principal value of largest size. A coupling is the size of eQVzz/h, for the isotope's tabulated quadrupole moment Q (Stone, IAEA, INDC(NDS)-0833, 2021). A site's number counts its element's sites in the structure's order.", "Spin–orbit coupling is left out, which can move the gradients at and beside In and Np. In our tests it moved some heavy elements' by next to nothing, and Bi's in Bi₂Se₃ by over half.", "The gradients are those of the magnetic state, whose order, uneven filling of the orbitals or slight distortion can give a site a gradient or an asymmetry that the structure's symmetry forbids. Where it makes a site's atoms differ, the largest is given. An NQR line leaves out the hyperfine field of that order, which would split it.", "The remaining notes are on the crystal's structure and ground state.", "The ground state's moments on neptunium are the spins alone, without the orbital moments that spin–orbit coupling brings. The real moments on neptunium, and their order, may be quite different, or they may vanish.", "r²SCAN+U can choose the wrong magnetic order, or give one to a crystal that really has none."], "caution": "The crystal's structure or ground state is in some doubt; see the notes after the results.", "structure": {"cell": {"a": 11.881, "b": 8.426, "c": 10.548, "beta": 113.6}, "sites": [["In", "4e", 0, 0.4782, 0.25], ["Np", "4a", 0, 0, 0], ["Cl", "4e", 0, 0.0802, 0.25], ["Cl", "8f", 0.0799, 0.2857, 0.9957], ["Cl", "8f", 0.2193, 0.1048, 0.6227]], "relaxed_in": "r²SCAN+U (U = 1 eV on Np)", "starting_structure": "a calculated one from the Alexandria database"}, "values": {"sites": {"In": {"Vzz_1e21_V_per_m2": -1.83, "asymmetry": 0.43, "isotope": "115In", "quadrupole_coupling_size_MHz": 34.1, "highest_NQR_line_MHz": 5.59}, "Np": {"Vzz_1e21_V_per_m2": null}, "Cl1": {"Vzz_1e21_V_per_m2": 8.16, "asymmetry": 0.56, "Vzz_axis": "along c", "isotope": "35Cl", "quadrupole_coupling_size_MHz": 16.1, "highest_NQR_line_MHz": 8.46}, "Cl2": {"Vzz_1e21_V_per_m2": 5.21, "asymmetry": 0.7, "Vzz_axis": "at 14° to its shortest bond (to Np)", "isotope": "35Cl", "quadrupole_coupling_size_MHz": 10.3, "highest_NQR_line_MHz": 5.55}, "Cl3": {"Vzz_1e21_V_per_m2": 6.66, "asymmetry": 0.01, "Vzz_axis": "towards a neighbouring Np", "isotope": "35Cl", "quadrupole_coupling_size_MHz": 13.1, "highest_NQR_line_MHz": 6.57}}}, "ground_state": {"method": "r²SCAN+U", "program": "dft", "energy_above_hull_meV_per_atom": 197, "magnetic_order": "ferromagnetic", "kind_of_order_is_decided_in_this_method": false}, "notes_on_the_results": {"notes": ["In 10²¹ V/m², Vzz comes out as +31.1 (asymmetry 0.25) at Np. That isn't given as a value, since the f shell may be partly filled, and this calculation can't be relied on for which of its orbitals are filled.", "By Löwdin's projections, Cl1's p orbital along the axis of Vzz holds 1.68 electrons, and the two across it 1.84 each on average; Cl2's p orbital along the axis of Vzz holds 1.70 electrons, and the two across it 1.83 each on average; Cl3's p orbital along the axis of Vzz holds 1.67 electrons, and the two across it 1.84 each on average. These counts move charge from anions to cations, so they compare only between sites with like neighbours, and to about 0.03 electron. In our tests an imbalance of under 0.2 electron followed the gradient poorly.", "The remaining notes are on the crystal's structure and ground state.", "The magnetic order is undecided, since the lowest states are too close to rank with confidence.", "The gap depends on the order: in r²SCAN+U and on the same k-points, another state, with opposed spins and no net moment, has a gap that is 0.16 eV wider.", "The electrons with a U may settle in several states, and this is the lowest that a search found in this cell."]}, "run_times": {"this_property": ["r²SCAN+U single point with electric field gradients (14 atoms, 75 k-points, spin-polarised): 38 s on 16 vCPUs (Intel Xeon).", "r²SCAN+U single point (14 atoms, 75 k-points, spin-polarised): 63 s on 16 vCPUs (Intel Xeon).", "Together these used 27 vCPU-minutes."]}}